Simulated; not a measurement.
{"formula": "ZnIn2S4", "space_group": "Fd-3m", "property": "point defect", "of": {"defect": "N on S's site"}, "method": {"name": "HSE06 supercell at one k-point, with the atoms held where r²SCAN left them after a search in PBEsol, and corrected for its size", "program": "VASP 6.6.1, with our DFT code for the band gap and the permittivities, and pydefect 0.10.1 for the correction"}, "notes": ["VASP then ran HSE06 on six of the defect's structures and on the perfect cell, with the atoms held. Those are the states that were stable in r²SCAN or might become so, and the hybrid hasn't tested any other charge. The valence-band top is the perfect cell's highest level, moved by r²SCAN's step from its k-point to the true top, and the gap of 2.4 eV is HSE06's by our DFT code.", "The remaining notes are on the crystal's structure and ground state.", "The gap in r²SCAN is typically 20 to 30% too narrow, by our tests."], "caution": "Some of these results are doubtful; see the notes after them.", "values": {"host_band_gap_eV": 2.36, "stable_charges": null, "transition_levels": [{"charges": "+3/-1", "above_valence_band_eV": null, "below_conduction_band_eV": null}]}, "structure": {"origin_choice": 2, "cell": {"a": 10.641}, "sites": [["Zn", "8a", 0.125, 0.125, 0.125], ["In", "16d", 0.5, 0.5, 0.5], ["S", "32e", 0.254, 0.254, 0.254]], "relaxed_in": "r²SCAN", "starting_structure": "a calculated one from the Materials Project"}, "ground_state": {"method": "r²SCAN", "program": "our DFT code", "energy_above_hull_meV_per_atom": 0, "magnetic_order": "none"}, "notes_on_the_results": {"notes": ["Charges from +3 to −1 were calculated, in a supercell of 56 atoms whose images lie 10.6 Å apart. There, at one mean-value k-point, away from Γ, VASP relaxed 19 defect structures with PBEsol, and then, with r²SCAN, the best at each charge that the defect held. A relaxation stops, often at its first step in the second functional, once it is predicted to gain under 4 meV more in the first or 8 meV in the second, and that gain is counted. One that runs out of steps may have up to 50 meV left. The size correction (after Kumagai and Oba) uses a static permittivity of 13.0.", "The study in r²SCAN has these doubts. The closed shell at a charge of +1 came out unstable beside a stable open one, from whose structure it wasn't started. So a lower form or spin of it may have been missed, and its energy and levels aren't settled. The hybrid ran only on its structures, so a level beside a charge of +1 isn't settled here either.", "As the Fermi level rises through the gap, the defect's charge seems to go from +3 to −1. (+3/−1) isn't settled, and came out 0.81 eV above the valence-band top and 1.55 eV below the conduction-band bottom. It takes more than one electron at once (negative U), and there the charge +2 lies 0.09 eV higher, +1 lies 0.56 eV higher and 0 lies 0.46 eV higher.", "Counting from the valence-band top, the study from r²SCAN's energies, in the same gap, has (+3/+2) at 0.70 eV; (+2/−1) at 0.70 eV. Not all of that study's levels are settled.", "At a charge of −1, it has 1 Zn at 1.99 Å and 3 In at 2.23 Å, where S had 1 Zn at 2.38 Å and 3 In at 2.62 Å. At a charge of +3, it has 1 S at 1.66 Å and 2 In at 2.22 to 2.25 Å, where S had 1 Zn at 2.38 Å and 3 In at 2.62 Å (of which 1 Zn is now 6.13 Å away and 1 In is now 4.00 Å away), and lies 3.1 Å off the site, and 2 S atoms have moved 0.9 to 1.1 Å off their sites, and two S have formed a bond of 2.13 Å.", "At a charge of +3 it has moved so far that it is really an interstitial beside a vacancy. Only the nearest neighbours are listed, so longer bonds may be left out."], "on_the_method": {"known_error": "Only two deep acceptors' levels were checked, which were 0.06 and 0.13 eV deeper than measured."}}, "run_times": {"this_property": ["Our DFT code, r²SCAN single point (14 atoms, 3×3×3 k-mesh): 7 s on 4 vCPUs (Intel Xeon).", "Our DFT code, HSE06 single point with band energies (14 atoms, 3×3×3 k-mesh, bands at 1 k-point): 37 s on 16 vCPUs (Intel Xeon).", "Our DFT code, r²SCAN single point with band energies (14 atoms, 4×4×4 k-mesh, bands at 4 k-points): 8 s on 4 vCPUs (Intel Xeon).", "Our DFT code, r²SCAN DFPT Γ-point phonons, permittivity and Born charges with their ground state (14 atoms, 4×4×4 k-mesh, further k-points of its own for the field's response): 37 s on 16 vCPUs (AMD EPYC).", "pydefect, finite-size charge corrections, 32 runs: 2 to 4 s each on 4 vCPUs, summing to 86 s.", "Its runs, timed or not, include those on the perfect crystal, and the semilocal search for the defect's structures."]}}